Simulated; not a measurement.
{"formula": "Cs2SnI6", "space_group": "Fm-3m", "property": "orbital make-up of the electronic states", "method": {"name": "r²SCAN+rVV10, with Löwdin's projections of the states", "program": "our DFT code", "known_error": "In our tests on 61 crystals, our DFT code and VASP agreed within 0.05 eV on a centre and 1 point on a share nine times in ten, but another choice of orbitals often changes a share by 10 to 60% of itself, and typically moves a centre by 0.1 eV, or by 0.3 for an early metal's d and 0.7 for a metal's p."}, "notes": ["Our DFT code projects the states on free atoms' orbitals, made orthogonal by Löwdin's method, and our own script averages over energy, so counts and shares are approximate.", "A shell's centre is the mean energy of the middle 80% of its filled states, over all its element's atoms, and its marks are the means around their 10% and 90% points. Its count includes its share of the bonds, so a formally empty shell has one too.", "Energies are from the valence-band top, and states are counted down to −17 eV. A shell may have gaps between its marks, so its centre is a mean and needn't be a level. Weight in a distant band can pull a mark far out, and the centre too.", "The shares of the highest filled and the lowest empty state are means over any states that are degenerate with them. Those within 0.3 eV can differ, since a flatter band nearby can outweigh that state.", "The rest of the states lies in shells that aren't named, such as most elements' outer s, or in no orbital, as between the atoms. Most metals' empty p shells aren't projected on, so their neighbours' counts and shares take in part of that weight.", "The empty d shell of Cs isn't projected on, so the other atoms' shares take in part of that weight.", "These states are calculated without spin–orbit coupling, which would split Cs 5p, I 5p and Sn 5p."], "caution": "The crystal's structure or ground state is in some doubt; see the notes after the results.", "values": {"filled_shells": {"Cs 5p": {"electrons_per_atom": 6.0, "centre_eV": -7.42, "lower_mark_eV": -7.5, "upper_mark_eV": -7.4}, "Sn 5s": {"electrons_per_atom": 1.3, "centre_eV": -7.45, "lower_mark_eV": -12.5, "upper_mark_eV": -6.6}, "Sn 5p": {"electrons_per_atom": 2.1, "centre_eV": null, "lower_mark_eV": null, "upper_mark_eV": -2.6}, "I 5p": {"electrons_per_atom": 5.4, "centre_eV": -1.35, "lower_mark_eV": -3.2, "upper_mark_eV": -0.4}}, "shares_within_0.3_eV_of_the_valence_band_top_percent": {"I 5p": 99, "the rest": 1}, "shares_within_0.3_eV_of_the_conduction_band_bottom_percent": {"I 5p": 62, "Sn 5s": 33, "Sn 5p": 1, "the rest": 5}, "shares_of_the_highest_filled_state_percent": {"I 5p": 100}, "shares_of_the_lowest_empty_state_percent": {"I 5p": 59, "Sn 5s": 35, "the rest": 6}}, "structure": {"cell": {"a": 11.613}, "sites": [["Cs", "8c", 0.25, 0.25, 0.25], ["Sn", "4a", 0, 0, 0], ["I", "24e", 0.2474, 0, 0]], "relaxed_in": "r²SCAN+rVV10", "starting_structure": "a measured one from the Crystallography Open Database"}, "ground_state": {"method": "r²SCAN+rVV10", "program": "our DFT code", "energy_above_hull_meV_per_atom": 0, "magnetic_order": "none"}, "notes_on_the_results": {"notes": ["Part of Sn 5p lies far down, among the s bands, which pull its lower mark down to −11.8 eV, and can pull its centre too, which comes out at −4.91 eV, so neither is given as a value.", "The highest energy at which Cs 5p holds most of the states is −7.38 eV, and the next band begins 0.45 eV above that.", "The remaining notes are on the crystal's structure and ground state.", "In r²SCAN+rVV10, a gap as narrow as this crystal's is often half the real one, or less."]}, "run_times": {"this_property": ["Our DFT code, r²SCAN+rVV10 single point with density of states (9 atoms, 5×5×5 k-mesh, 9×9×9 k-mesh for the density of states): 14 s on 16 vCPUs (AMD EPYC)."]}}